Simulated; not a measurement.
{"formula": "YNiIrSi2", "space_group": "I-4m2", "property": "plasma frequency and Fermi velocity", "method": {"name": "r²SCAN", "program": "The DFT code and BoltzTraP2 26.3.1", "known_error": "In our tests on 28 metals, its plasma frequencies missed the measured ones by 13% in the median and were mostly too high, most of all in the magnets Fe and FeSn, at 1.7 and 2.6 times the measured."}, "notes": ["BoltzTraP2 interpolated the bands from 845 irreducible k-points. The sums over the Fermi surface are at 300 K, without spin–orbit coupling. The plasma frequency is Drude's, unscreened. All electrons are taken to have one mean free path λ, which isn't calculated. Correlations that make electrons heavier are left out.", "These are the figures of the magnetic order that is given, and can change much with that order."], "caution": "The crystal's structure or ground state is in some doubt; see the notes after the results.", "structure": {"cell": {"a": 3.975, "c": 9.921}, "sites": [["Y", "2a", 0, 0, 0], ["Ni", "2c", 0, 0.5, 0.25], ["Ir", "2d", 0, 0.5, 0.75], ["Si", "4e", 0, 0, 0.3782]], "relaxed_in": "r²SCAN", "starting_structure": "a calculated one from the Open Quantum Materials Database"}, "values": {"plasma_frequency_eV": 3.89, "rms_fermi_velocity_1e5_m_per_s": 5.61, "resistivity_times_mean_free_path_1e-16_ohm_m2": 19.3, "lowest_plasma_frequency_eV": 3.49, "highest_plasma_frequency_eV": 4.58, "resistivity_times_mean_free_path_along_best_axis_1e-16_ohm_m2": 14.7, "resistivity_times_mean_free_path_along_worst_axis_1e-16_ohm_m2": 22.9}, "ground_state": {"method": "r²SCAN", "program": "dft", "energy_above_hull_meV_per_atom": 35, "magnetic_order": "antiferromagnetic"}, "notes_on_the_results": {"notes": ["The plasma frequency is 3.49 eV in the ab plane and 4.58 along c, with a root mean square of 3.89. On their own k-mesh, these sums have 0.29 states per eV and atom at the Fermi level.", "The resistivity times λ is 22.9 × 10⁻¹⁶ Ω m² in the ab plane and 14.7 along c, with a harmonic mean of 19.3.", "The remaining notes are on the crystal's structure and ground state.", "DFT often gives a metal weak moments that the real one lacks, so this one's may not be real."]}, "run_times": {"this_property": ["r²SCAN single point with band energies, 8 runs (10 atoms, 600 k-points, spin-polarised): from 23 s (bands at 60 k-points) to 48 s (bands at 320 k-points) on 16 vCPUs (AMD EPYC), summing to 4.8 min.", "BoltzTraP2, band interpolation and Boltzmann transport, 4 runs (10 atoms, 10 bands): from 6 s (60 irreducible k-points) to 9 s (845 irreducible k-points) on 4 vCPUs (AMD EPYC), summing to 27 s.", "Together these used 79 vCPU-minutes."]}}